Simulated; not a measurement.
{"material": "amorphous C₄₃H₂₉N₁₅Si₁₃ at 1.940 g/cm³", "nominal_atomic_percent": {"C": 43.0, "H": 29.0, "N": 15.0, "Si": 13.0}, "how_its_cells_were_made": "Learned potentials (NEPs) cooled 6 melts of about 126 atoms (starting temperature 3700 to 4000 K) at 8.1 to 35 K/ps, at the stated density. Of several coolings of each, the amorphous one of lowest energy was annealed by the learned potential PET-MAD. The amorphous ones were 6 from NEP89. VASP, in r²SCAN+rVV10 without spin, then relaxed each glass's atoms at 0 K. Springs hindered gas molecules from forming while it was hot. The density is an input. So fast a quench leaves far more dangling bonds than a real film has, and the composition may really crystallise or unmix.", "remarks": ["Some of these results are doubtful; see the notes after them."], "cell": "Number 3 of 6. One cell's values scatter about the glass's.", "atoms_in_the_cell": {"C": 55, "H": 37, "N": 19, "Si": 17}, "structure": {"method": "A learned potential's quench, last relaxed in r²SCAN+rVV10 by our DFT code.", "cubic_cell_side_angstrom": 10.726, "positions_angstrom": {"C": [[9.53, 2.53, 1.08], [3.1, 1.79, 0.46], [8.35, 9.17, 3.31], [4.12, 6.59, 1.66], [6.6, 6.9, 3.64], [3.07, 10.04, 10.59], [1.21, 3.35, 1.05], [10.62, 7.26, 7.64], [1.95, 0.32, 3.97], [7.18, 8.96, 2.5], [3.71, 0.48, 0.25], [4.03, 2.88, 0.56], [3.56, 4.12, 1.25], [5.71, 9.89, 0.84], [5.15, 0.37, 0.42], [4.58, 5.29, 1.08], [1.76, 5.73, 1.51], [0.18, 8.35, 0.59], [8.27, 8.73, 4.73], [8.97, 6.89, 1.33], [2.05, 4.87, 8.34], [0.39, 5.99, 1.4], [8.81, 2.52, 6.18], [7.86, 0.25, 1.29], [7.36, 1.45, 0.76], [1.75, 5.66, 4.85], [10.19, 4.96, 1.23], [6.84, 6.39, 6.6], [8.13, 2.65, 0.86], [9.38, 9.98, 2.83], [9.17, 0.19, 1.8], [3.9, 8.04, 9.46], [2.13, 4.41, 1.23], [0.76, 1.0, 1.17], [10.41, 7.24, 1.13], [10.68, 1.07, 5.3], [10.53, 3.6, 1.12], [4.91, 8.75, 0.86], [9.82, 6.03, 8.02], [2.78, 6.75, 1.8], [5.97, 1.49, 0.41], [10.1, 1.23, 1.36], [1.9, 5.67, 9.4], [3.87, 8.84, 10.56], [7.11, 5.09, 6.92], [5.39, 2.76, 0.34], [0.42, 1.46, 8.46], [9.7, 2.19, 5.23], [2.53, 9.55, 6.98], [6.96, 9.91, 1.5], [6.26, 7.85, 2.68], [5.13, 7.71, 1.75], [8.01, 9.67, 5.64], [1.24, 1.28, 4.57], [1.7, 2.0, 0.86]], "H": [[10.26, 9.16, 0.27], [8.7, 7.05, 2.38], [10.09, 7.86, 6.89], [8.26, 7.44, 0.71], [9.69, 5.36, 7.17], [1.9, 10.09, 6.28], [3.15, 8.2, 8.7], [9.69, 2.71, 4.26], [1.66, 2.28, 4.67], [2.41, 7.72, 2.14], [10.32, 9.98, 3.35], [8.96, 6.08, 4.93], [4.48, 10.41, 2.91], [1.45, 5.02, 5.68], [1.11, 10.7, 1.26], [1.54, 10.04, 3.91], [0.87, 6.99, 7.22], [0.95, 5.89, 9.85], [8.0, 3.91, 3.54], [8.01, 10.71, 5.3], [7.24, 8.34, 9.3], [1.1, 6.54, 4.87], [8.78, 8.54, 8.69], [0.1, 7.9, 8.5], [1.52, 5.12, 3.93], [0.2, 0.85, 6.34], [2.57, 8.51, 6.65], [10.19, 0.16, 4.94], [10.28, 5.45, 8.82], [8.59, 5.35, 0.09], [1.25, 8.46, 0.43], [2.05, 9.58, 7.95], [3.79, 7.49, 4.41], [2.08, 10.07, 10.17], [1.16, 4.44, 7.9], [8.83, 6.32, 8.36], [2.74, 6.17, 9.88]], "N": [[4.18, 2.28, 3.8], [6.01, 2.6, 6.22], [7.2, 4.08, 4.14], [6.86, 5.11, 10.06], [5.45, 9.01, 7.1], [1.6, 1.41, 8.21], [9.94, 1.41, 8.7], [7.8, 8.5, 8.47], [3.4, 3.13, 6.65], [4.9, 7.11, 9.14], [7.28, 0.46, 7.74], [4.49, 4.92, 4.13], [4.05, 6.19, 6.62], [5.77, 4.7, 1.91], [4.5, 0.98, 8.04], [4.89, 4.47, 8.67], [8.88, 5.45, 1.07], [7.22, 2.71, 8.57], [4.35, 0.51, 5.48]], "Si": [[7.77, 6.98, 5.02], [6.1, 5.25, 3.54], [3.16, 2.16, 8.16], [6.63, 4.3, 8.51], [4.24, 10.3, 6.92], [6.07, 1.67, 7.74], [7.15, 9.54, 7.28], [3.78, 0.56, 3.85], [8.49, 1.72, 7.85], [4.26, 3.71, 2.95], [5.3, 7.24, 7.35], [5.19, 5.61, 9.96], [4.48, 2.27, 5.56], [3.55, 6.14, 4.96], [3.66, 4.68, 7.48], [6.8, 3.95, 0.64], [7.37, 3.61, 5.79]]}}, "density": {"method": "It's an input.", "g_per_cm3": 1.94}, "pressure": {"method": "The static pressure at that density, in r²SCAN+rVV10 by our DFT code.", "known_error": "It was within 1.5 GPa of VASP's in 19 films. It depends on the quench, and isn't a prediction of a deposited film's stress.", "gpa": 0.7}, "thermal_conductivity": {"method": "Calculated by the harmonic theory of Allen and Feldman, in r²SCAN+rVV10 without spin, by our plane-wave PAW DFT code. That relaxed the cell's atoms again at its volume, to 0.003 eV/Å, and found its force constants by perturbation theory, at 500 eV and the k-point (¼, ¼, ¼). They were interpolated to 4×4×4 wavevectors. The long-ranged forces of the Born charges are left out in this cell, where the filled and empty levels at that k-point, which may be a defect's, lie within 0.5 eV, and the levels there are smeared by 0.05 eV. A mode's diffusivity sums its couplings to the others by the heat flux, and we gave that sum's delta function a Gaussian's standard deviation of 2 meV, which is four spacings of the lower half of the modes. The modes have Bose–Einstein statistics, and the structure is frozen at every temperature. Anharmonicity, the long free paths of sound waves, any electrons' heat and a film's interfaces are left out.", "known_error": "It failed its check, and can read far too low. For 17 films of silicon nitride, silicon and carbon at room temperature, it gave a median 0.7 of the measured value, and 0.4 to 1.0 for eight in ten. It told them apart no better than one constant does. Hydrogenated silicon came out at a third of the measured value, and a bulk diamond-like carbon at under a tenth. Three carbon films read 0.8 to 1.5 at room temperature, and 0.4 to 0.9 at 100 K.", "at_300_k_w_per_m_k": 0.909, "along_x_y_and_z_at_300_k_w_per_m_k": [1.16, 1.04, 0.53], "by_temperature_w_per_m_k": {"100 K": 0.351, "150 K": 0.538, "200 K": 0.691, "250 K": 0.813, "300 K": 0.909, "400 K": 1.05, "500 K": 1.14, "600 K": 1.19}}, "notes_on_the_results": {"remarks": ["The cells together hold free molecules, which a real film might lose: 1 C2H6."]}, "run_times": ["r²SCAN+rVV10 relaxation, perturbation theory and Allen–Feldman sums in our DFT code (128 atoms): 624 s on 16 vCPUs (AMD EPYC)."]}